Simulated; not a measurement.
{"formula": "Ta5Ge3C", "space_group": "P6_3/mcm", "property": "relaxed structure and formation energy", "method": {"name": "r²SCAN", "program": "dft", "known_error": "On alloys and other crystals with few anions or none in our tests, it missed measured formation enthalpies by 0.05 eV per atom and volumes by 1.5% on average. Its competing phases and elements may have used any of our builds. Put on one zero, their energies agreed within 0.13 meV per atom in nine of ten, but about one magnetic run in fifty ended in another state."}, "notes": ["A learned potential took the relaxation's first steps, and DFT finished it. No distortion of lower symmetry was looked for, except any that an order of spins or orbitals brings, so the crystal may be unstable against one.", "The values with spin–orbit coupling rest on a further run, with no atom moved. All the others leave it out.", "The hull is built from a list of measured and predicted phases of these elements, in the same method. Most of those were relaxed by a learned potential and then loosely by DFT, which in a few left the potential's cell as it was.", "In our tests the cohesive energies of 22 transition metals missed by 0.4 eV per atom on average, and a compound carries its elements' errors in proportion.", "The states at the Fermi level are averaged over about 0.1 eV.", "A label such as Ta1 counts that element's sites, in the structure's order.", "The formation energy is relative to bcc Ta, diamond Ge and graphite.", "Our list of phases has no other structure of this formula, so none was compared."], "structure": {"cell": {"a": 7.554, "c": 5.498}, "sites": [["Ta", "4d", "1/3", "2/3", 0], ["Ta", "6g", 0.2302, 0, 0.25], ["Ge", "6g", 0.5944, 0, 0.25], ["C", "2b", 0, 0, 0]], "relaxed_in": "r²SCAN", "before_relaxation": {"source": "a calculated one from the Open Quantum Materials Database", "space_group": "P6_3/mcm", "cell": {"a": 7.607, "c": 5.53}, "sites": [["Ta", "4d", "1/3", "2/3", 0], ["Ta", "6g", 0.2295, 0, 0.25], ["Ge", "6g", 0.5946, 0, 0.25], ["C", "2b", 0, 0, 0]]}}, "values": {"formation_energy_eV_per_atom": -0.469, "energy_above_hull_meV_per_atom": 4, "cohesive_energy_eV_per_atom": 7.03, "band_gap_eV": 0.0, "states_at_fermi_level_per_eV_per_atom": 0.31, "unenhanced_sommerfeld_coefficient_mJ_per_K2_per_mol_of_atoms": 0.72, "density_g_per_cm3": 13.87, "volume_Å3_per_atom": 15.1, "magnetic_order": "none", "formation_energy_with_spin_orbit_eV_per_atom": -0.471, "band_gap_with_spin_orbit_eV": 0.0, "states_at_fermi_level_with_spin_orbit_per_eV_per_atom": 0.33, "dimensions_of_bonding": 3, "is_polar": false, "nearest_neighbours_Å": {"Ta–C": 2.22, "Ta–Ge": 2.66}, "neighbours": {"Ta1": "6 Ge at 2.67 Å and 8 Ta (2 at 2.75 and 6 at 3.29 Å)", "Ta2": "2 C at 2.22 Å (77° apart), 5 Ge (2 at 2.66, 1 at 2.75 and 2 at 3.05 Å) and 10 Ta (2 at 3.01, 4 at 3.25 and 4 at 3.29 Å)", "Ge": "9 Ta at 2.66 to 3.05 Å and 2 Ge at 3.10 Å", "C": "6 Ta at 2.22 Å [CTa₆ octahedron, angles 86 to 94°]"}, "lowest_mixture_of_other_formulas": [{"formula": "Ta10Ge6C", "space_group": "P-31m", "share_of_atoms": 0.816, "formation_energy_eV_per_atom": -0.458, "structure_is_by_analogy": true}, {"formula": "Ta6C5", "space_group": "P3_112", "share_of_atoms": 0.139, "formation_energy_eV_per_atom": -0.718, "structure_is_by_analogy": true}, {"formula": "Ge", "share_of_atoms": 0.045}], "energy_above_that_mixture_meV_per_atom": 4}, "notes_on_the_results": {"notes": ["The relaxed crystal is itself among the listed phases, one from OQMD.", "No lower state came from starting with parallel spins."]}, "run_times": {"relaxation_and_ground_state": ["The learned potential PET-MAD, first guess at the structure, which DFT may not use (18 atoms): 13 s on 4 vCPUs (AMD EPYC).", "r²SCAN single point, 5 runs (18 atoms): from 12 s (175 k-points, light settings) to 28 s (441 k-points) on 4 vCPUs (AMD EPYC), summing to 1.7 min.", "r²SCAN relaxation (18 atoms, 175 k-points, 4 steps): 9 s on 16 vCPUs (AMD EPYC).", "r²SCAN single point with band energies, 2 runs (18 atoms, 189 k-points): 17 s (bands at 96 k-points) and 38 s (bands at 260 k-points) on 16 vCPUs (AMD EPYC).", "r²SCAN single point with band energies, 2 runs (18 atoms, 189 k-points, bands at 14 k-points): 22 to 24 s each on 4 vCPUs (AMD EPYC).", "r²SCAN single point with density of states (18 atoms, 96 k-points, 768-point k-mesh for the density of states): 12 s on 16 vCPUs (AMD EPYC).", "r²SCAN+SOC single point with density of states (18 atoms, 96 k-points, 768-point k-mesh for the density of states): 38 s on 16 vCPUs (AMD EPYC).", "Together these used 41 vCPU-minutes."]}}